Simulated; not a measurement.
{"formula": "TiNb5C4", "space_group": "C2/m", "property": "electron–phonon coupling and superconductivity", "method": {"name": "Harmonic phonons and their coupling to the electrons by linear response in r²SCAN, without spin–orbit coupling, and then the isotropic Eliashberg equations, with an assumed μ* of 0.13, the conventional value (arXiv:cond-mat/9604124), which we take at the phonons' root mean square energy", "program": "dft", "known_error": "In our tests on 39 superconductors it gave 0.3 to 5.5 times the measured transition temperature, and typically 1.3 times, on 20 its λ was typically 1.5 times the value inferred from experiment, and a few metals that hardly superconduct, or don't, got transitions of up to 12 K."}, "notes": ["The mesh of phonons stands for a supercell 11 Å wide. The electrons' smearing of 0.4 eV, with which the phonons were calculated, can hide a weak charge-density wave. For the sums over the Fermi surface, the phonons and their coupling were interpolated onto a much denser mesh.", "With an eighth of the points on the mesh for the Fermi surface, λ comes out within 1%, and the transition within 0.1 K. The full mesh's density of states is within 3% of the converged one. The phonons' own mesh wasn't refined. At q = (0, 0, 0.5), q = (0.5, 0.5, 0), q = (0.5, 0.5, −0.5) and q = (1, 0, 0) in the reciprocal axes of the cell that is given, where a distortion would double the primitive cell, the phonons are merely interpolated, so an instability there could be missed.", "A transition temperature of zero means that none was found down to 0.1 K.", "Our own script gets the gap at 0 K, which is Δ and not 2Δ, from the isotropic transition by Mitrović's fit, the coherence length from that gap, and the penetration depth from λ and the plasma energy, as means over directions for a crystal without defects."], "caution": "Some of these results are doubtful; see the notes after them.", "structure": {"cell": {"a": 13.643, "b": 3.117, "c": 6.23, "beta": 103.93}, "sites": [["Ti", "2a", 0, 0, 0], ["Nb", "2c", 0, 0, 0.5], ["Nb", "4i", 0.3346, 0, 0.6752], ["Nb", "4i", 0.3356, 0, 0.1557], ["C", "4i", 0.1654, 0, 0.0855], ["C", "4i", 0.497, 0, 0.7507]], "relaxed_in": "r²SCAN", "starting_structure": "a calculated one from the Alexandria database"}, "values": {"electron_phonon_coupling_lambda": 0.35, "lambda_by_the_element_that_moves": {"Ti": 0.02, "Nb": 0.25, "C": 0.08}, "three_lowest_branches_share_of_lambda_percent": 32, "most_strongly_coupled_share_of_the_zone_that_gives_half_of_lambda_percent": 38, "superconducting_temperature_K": 0.15, "superconducting_temperature_at_other_mu_star_K": {"0.10": 0.45, "0.16": 0}, "superconducting_temperature_anisotropic_K": 0.18, "superconducting_temperature_by_mcmillans_formula_K": 0.18, "superconducting_temperature_by_allen_and_dynes_formula_K": 0.18, "superconducting_gap_meV": 0.022, "london_penetration_depth_nm": 75, "coherence_length_nm": 2500, "sommerfeld_coefficient_with_phonon_enhancement_mJ_per_K2_per_mol_of_formula_units": 12, "states_of_both_spins_at_fermi_level_per_eV_per_atom": 0.37, "plasma_energy_eV": 3.1, "root_mean_square_fermi_speed_1e6_m_per_s": 0.36, "coupling_weighted_logarithmic_mean_phonon_energy_meV": 24, "coupling_weighted_root_mean_square_phonon_energy_meV": 39, "lambda_times_mean_square_phonon_energy_meV2": 540, "phonon_energy_below_which_half_of_lambda_lies_meV": 23, "highest_phonon_energy_meV": 85}, "ground_state": {"method": "r²SCAN", "program": "dft", "energy_above_hull_meV_per_atom": 46, "magnetic_order": "none"}, "notes_on_the_results": {"notes": ["The anisotropic transition temperature is from equations that let the gap vary over the Fermi surface, and follow the density of states away from the Fermi level. At a quarter of that temperature, the middle 90% of the states at the Fermi level have gaps of 0.018 to 0.034 meV, a spread of 62% of their mean. With a transition under 1 K, that spread is unsure, and isn't among the values."]}, "run_times": {"this_property": ["r²SCAN single point, 2 runs (10 atoms): 7 s (80 k-points) and 30 s (756 k-points) on 4 vCPUs (Intel Xeon).", "r²SCAN relaxation (10 atoms, 288 k-points, 3 steps): 14 s on 4 vCPUs (AMD EPYC 9R45).", "r²SCAN DFPT electron–phonon coupling with its ground state, Boltzmann resistivity and Eliashberg equations (10 atoms, 270 k-points, 10-point q-mesh, 5,120-point fine k- and q-mesh): 51 min on 60 vCPUs (Intel Xeon).", "Together these used 51 vCPU-hours."]}}